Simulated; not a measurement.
{"formula": "Sb2Se3", "space_group": "Pnma", "property": "relaxed structure and ground state", "method": {"name": "r²SCANh", "program": "dft", "in_general": "The crystal is relaxed with density functional theory in a plane-wave PAW code, using r²SCANh, a hybrid of r²SCAN with a tenth of exact exchange, with spin. DFT starts from a learned potential's guess (PET-MAD or PET-OMat) where that lies near the starting structure, and from the starting structure too where the guess goes far. A few collinear magnetic orders are tried wherever a moment survives, and the relaxation keeps the starting symmetry unless such an order lowers it. All this is at 0 K, for perfectly ordered crystals, without zero-point energy, spin–orbit coupling, a Hubbard U or long-range dispersion forces. Here r²SCAN relaxes each crystal first and searches its magnetic orders. r²SCANh then relaxes it again on a coarser k-mesh, and its energy is corrected to the usual mesh by the change that r²SCAN shows between the two. That leaves an error of about 2 meV per atom in an insulator, and up to 20 in a metal. Where both functionals give a crystal no moments and a gap of over 0.15 eV, and r²SCAN shows that the coarser mesh displaces its structure, that is corrected in the same way."}, "values": {"volume_Å3_per_atom": 29.37, "density_g_per_cm3": 5.43, "formation_energy_eV_per_atom": -0.286, "band_gap_eV": 1.61, "least_direct_gap_eV": 1.67, "magnetic_order": "none"}, "structure": {"cell": {"a": 12.423, "b": 3.984, "c": 11.869}, "sites": [["Sb", "4c", 0.0396, 0.25, 0.1717], ["Sb", "4c", 0.3616, 0.25, 0.9636], ["Se", "4c", 0.0507, 0.25, 0.6245], ["Se", "4c", 0.2043, 0.25, 0.311], ["Se", "4c", 0.3714, 0.25, 0.5562]], "relaxed_in": "r²SCANh", "starting_structure": "a measured one from the Crystallography Open Database", "before_relaxation": {"space_group": "Pnma", "cell": {"a": 11.68, "b": 3.98, "c": 11.58}, "sites": [["Sb", "4c", 0.0305, 0.25, 0.172], ["Sb", "4c", 0.3522, 0.25, 0.9603], ["Se", "4c", 0.0534, 0.25, 0.6268], ["Se", "4c", 0.2132, 0.25, 0.3065], ["Se", "4c", 0.3698, 0.25, 0.5566]]}}, "measured": ["Measured at an unlisted temperature: a = 11.680 Å, b = 3.980 Å and c = 11.580 Å (Zeitschrift für anorganische und allgemeine Chemie 263, 280, 1953; COD 1537807). The relaxed volume is 9.1% larger. In the measured cell, the relaxed fractional coordinates put every atom within 0.12 Å of its measured place."], "notes_on_the_results": {"notes": ["Relaxed Sb₂Se₃: space group Pnma, 20 atoms in the primitive cell, 29.37 Å³ per atom, 5.43 g/cm³", "Neighbours: Sb1 has 6 Se (3 at 2.63 to 2.66 and 3 at 3.33 to 3.42 Å) [SbSe₃ trigonal pyramid]. Sb2 has 5 Se (1 at 2.57, 2 at 2.81 and 2 at 2.97 Å) [SbSe₅ square pyramid]. Se1 has 5 Sb (1 at 2.57, 2 at 2.97 and 2 at 3.33 Å). Se2 has 3 Sb (1 at 2.63 and 2 at 2.81 Å). Se3 has 3 Sb (2 at 2.66 and 1 at 3.42 Å, the nearest two 97° apart). The shortest Sb–Sb distance is 3.98 Å.", "The strongest bonds, judged by their lengths, form chains, and the shortest contact between those is Sb–Se at 3.42 Å.", "Formation energy: −0.286 eV per atom, from rhombohedral Sb (space group R-3m) and trigonal Se (space group P3_121).", "Magnetism: no moments.", "r²SCAN had relaxed the crystal to 29.33 Å³ per atom.", "Band gap (r²SCANh): 1.61 eV, indirect, from a point near k = (0.5, 0.05, 0) to a point near k = (0, 0, 0.39). The least direct gap is 1.67 eV, at a point near k = (0, 0, 0.23). On this structure r²SCAN's gap is 1.20 eV, and its least direct gap is 1.27 eV. Here k is in the reciprocal axes of the conventional cell."]}, "run_times": {"this_calculation": ["r²SCAN single point, 3 runs (20 atoms): from 14 s (12 k-points) to 90 s (20 k-points, spin-polarised) on 4 vCPUs (Intel Xeon), summing to 2.1 min.", "r²SCAN single point, 2 runs (20 atoms, 96 k-points): 23 to 34 s each on 16 vCPUs.", "r²SCAN relaxation, 3 runs (20 atoms): from 33 s (84 k-points, 2 steps) to 4.8 min (96 k-points, 7 steps) on 16 vCPUs, summing to 8.6 min.", "r²SCAN relaxation (20 atoms, 12 k-points, 7 steps): 3.5 min on 4 vCPUs (Intel Xeon).", "r²SCANh relaxation (20 atoms, 12 k-points, 8 steps): 15 min on 32 vCPUs (Intel Xeon).", "r²SCANh single point (20 atoms, 12 k-points): 81 s on 32 vCPUs (AMD EPYC).", "r²SCAN single point with band energies, 3 runs (20 atoms, 20 k-points): from 15 s (bands at 16 k-points) to 36 s (bands at 42 k-points) on 16 vCPUs, summing to 84 s.", "r²SCAN single point with band energies (20 atoms, 20 k-points, bands at 7 k-points): 50 s on 4 vCPUs (Intel Xeon).", "r²SCANh single point with band energies (20 atoms, 32 k-points, bands at 5 k-points): 2.7 min on 32 vCPUs (AMD EPYC).", "Together these used 13 vCPU-hours."]}}